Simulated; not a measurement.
{"formula": "NiPdPtCu", "space_group": "P4mm", "property": "plasma frequency and Fermi velocity", "method": {"name": "r²SCAN", "program": "The DFT code and BoltzTraP2 26.3.1", "known_error": "In our tests on 28 metals, its plasma frequencies missed the measured ones by 13% in the median and were mostly too high, most of all in the magnets Fe and FeSn, at 1.7 and 2.6 times the measured."}, "notes": ["BoltzTraP2 interpolated the bands from 355 irreducible k-points. The sums over the Fermi surface are at 300 K, without spin–orbit coupling. The plasma frequency is Drude's, unscreened. All electrons are taken to have one mean free path λ, which isn't calculated. Correlations that make electrons heavier are left out.", "These are the figures of the magnetic order that is given, and can change much with that order.", "The remaining notes are on the crystal's structure and ground state.", "r²SCAN can give a metal moments that are too large, or that the real one lacks, and can choose the wrong order."], "values": {"plasma_frequency_eV": 6.12, "rms_fermi_velocity_1e5_m_per_s": 5.0, "resistivity_times_mean_free_path_1e-16_ohm_m2": 8.63, "lowest_plasma_frequency_eV": 5.79, "highest_plasma_frequency_eV": 6.29, "resistivity_times_mean_free_path_along_best_axis_1e-16_ohm_m2": 7.78, "resistivity_times_mean_free_path_along_worst_axis_1e-16_ohm_m2": 11.1, "spin_polarisation_of_current_percent": 41}, "structure": {"cell": {"a": 2.746, "c": 7.009}, "sites": [["Ni", "1a", 0, 0, 0], ["Pd", "1b", 0.5, 0.5, 0.2461], ["Pt", "1b", 0.5, 0.5, 0.756], ["Cu", "1a", 0, 0, 0.5001]], "relaxed_in": "r²SCAN", "starting_structure": "a calculated one from the Alexandria database"}, "ground_state": {"method": "r²SCAN", "program": "dft", "energy_above_hull_meV_per_atom": 30, "magnetic_order": "ferromagnetic"}, "notes_on_the_results": {"notes": ["The plasma frequency is 6.29 eV in the ab plane and 5.79 along c, with a root mean square of 6.12.", "The resistivity times λ is 7.78 × 10⁻¹⁶ Ω m² in the ab plane and 11.1 along c, with a harmonic mean of 8.63.", "The mean plasma frequency is 5.14 eV for the majority spin and 3.32 eV for the minority spin, which add in squares. In these sums the two spins have 0.15 and 0.61 states per eV and atom, with root-mean-square velocities of 9.41 and 3.03 × 10⁵ m/s. With one relaxation time, the current's spin polarisation is 41%, in favour of the majority spin."]}, "run_times": {"this_property": ["r²SCAN single point with band energies (4 atoms, 3,888 k-points, bands at 140 k-points, spin-polarised): 61 s on 4 vCPUs (AMD EPYC).", "r²SCAN single point with band energies, 2 runs (4 atoms, 3,888 k-points, spin-polarised): 20 s (bands at 355 k-points) and 23 s (bands at 320 k-points) on 16 vCPUs (AMD EPYC).", "BoltzTraP2, band interpolation and Boltzmann transport, 2 runs (4 atoms, 14 bands): 24 s (355 irreducible k-points) and 26 s (140 irreducible k-points) on 4 vCPUs (AMD EPYC).", "Together these used 19 vCPU-minutes."]}}